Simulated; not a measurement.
{"formula": "SrCu2AgSb2", "space_group": "P-3m1", "property": "orbital make-up of the electronic states", "method": {"name": "r²SCAN, with Löwdin's projections of the states", "program": "our DFT code", "known_error": "In our tests on 61 crystals, our DFT code and VASP agreed within 0.05 eV on a centre and 1 point on a share nine times in ten, but another choice of orbitals often changes a share by 10 to 60% of itself, and typically moves a centre by 0.1 eV, or by 0.3 for an early metal's d and 0.7 for a metal's p."}, "notes": ["Our DFT code projects the states on free atoms' orbitals, made orthogonal by Löwdin's method, and our own script averages over energy, so counts and shares are approximate.", "A shell's centre is the mean energy of the middle 80% of its filled states, over all its element's atoms, and its marks are the means around their 10% and 90% points. Its count includes its share of the bonds, so a formally empty shell has one too.", "Energies are from the Fermi level, and states are counted down to −12 eV, or −17 for Sb 5s and Sb 5p. A shell may have gaps between its marks, so its centre is a mean and needn't be a level. Weight in a distant band can pull a mark far out, and the centre too.", "Densities of states are of both spins, and are converged to about 5%, except beside narrow peaks and in dips. Those at the Fermi level are averaged over about 0.1 eV, so beside a steep edge they take in its tail.", "The rest of the states lies in shells that aren't named, such as most elements' outer s, or in no orbital, as between the atoms. Most metals' empty p shells aren't projected on, so their neighbours' counts and shares take in part of that weight.", "The empty d shell of Sr is projected on for the shares, and not for the counts.", "The d shell of Sr is wide enough to take in part of the neighbours' states, so its weight at the Fermi level can be too high.", "These states are calculated without spin–orbit coupling, which would split Sb 5p."], "values": {"filled_shells": {"Cu 3d": {"electrons_per_atom": 9.8, "centre_eV": -2.95, "lower_mark_eV": -4.1, "upper_mark_eV": -2.1}, "Ag 4d": {"electrons_per_atom": 9.9, "centre_eV": -4.89, "lower_mark_eV": -5.7, "upper_mark_eV": -3.0}, "Sb 5s": {"electrons_per_atom": 1.7, "centre_eV": -9.52, "lower_mark_eV": -10.5, "upper_mark_eV": -4.6}, "Sb 5p": {"electrons_per_atom": 4.3, "centre_eV": -2.8, "lower_mark_eV": -5.5, "upper_mark_eV": -0.5}}, "states_at_the_fermi_level_per_eV_per_atom": 0.48, "mean_states_per_eV_per_atom_in_ranges_from_the_fermi_level": {"−1.5 to 0 eV": 0.51, "−0.3 to 0 eV": 0.49, "0 to 0.3 eV": 0.38, "0 to 1.5 eV": 0.13}, "shares_at_the_fermi_level_percent": {"Sb 5p": 61, "Cu 3d": 16, "Sr 4d": 12, "Ag 4d": 5, "Sb 5s": 1, "the rest": 5}, "states_at_the_fermi_level_per_eV_per_atom_of_its_element": {"Sr 4d": 0.34, "Cu 3d": 0.23, "Ag 4d": 0.13, "Sb 5s": 0.017, "Sb 5p": 0.88}}, "structure": {"cell": {"a": 4.413, "c": 7.882}, "sites": [["Sr", "1a", 0, 0, 0], ["Cu", "2d", "1/3", "2/3", 0.3684], ["Ag", "1b", 0, 0, 0.5], ["Sb", "2d", "1/3", "2/3", 0.728]], "relaxed_in": "r²SCAN", "starting_structure": "a calculated one from the Open Quantum Materials Database"}, "ground_state": {"method": "r²SCAN", "program": "our DFT code", "energy_above_hull_meV_per_atom": 87, "magnetic_order": "none"}, "notes_on_the_results": {"notes": ["Within 1.5 eV of the Fermi level the density of states, per eV and atom and averaged over about 0.1 eV, is highest (0.58) at −1.05 eV. Unaveraged, it is under 0.002, as in a gap or a very light band, from about +0.89 to +1.19 eV."]}, "run_times": {"this_property": ["Our DFT code, r²SCAN single point with density of states, 2 runs (6 atoms, 405 k-points, 2,601-point k-mesh for the density of states): 15 to 16 s each on 16 vCPUs (AMD EPYC).", "Of these, the runs added for the analysis of the shells (methods run: r²SCAN) used 4.3 vCPU-minutes.", "Of these, the runs added for the analysis of the Fermi level (methods run: r²SCAN) used 4.0 vCPU-minutes.", "A calculation may also rest on runs that weren't added for it."]}}